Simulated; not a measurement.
{"formula": "NaCuTiSe3", "space_group": "P2_1/m", "property": "orbital make-up of the electronic states", "method": {"name": "r²SCAN, with Löwdin's projections of the states", "program": "our DFT code", "known_error": "In our tests on 61 crystals, our DFT code and VASP agreed within 0.05 eV on a centre and 1 point on a share nine times in ten, but another choice of orbitals often changes a share by 10 to 60% of itself, and typically moves a centre by 0.1 eV, or by 0.3 for an early metal's d and 0.7 for a metal's p."}, "notes": ["Our DFT code projects the states on free atoms' orbitals, made orthogonal by Löwdin's method, and our own script averages over energy, so counts and shares are approximate.", "A shell's centre is the mean energy of the middle 80% of its filled states, over all its element's atoms, and its marks are the means around their 10% and 90% points. Its count includes its share of the bonds, so a formally empty shell has one too.", "Energies are from the valence-band top, and states are counted down to −12 eV, or −17 for Ti 3d and Se 4p. A shell may have gaps between its marks, so its centre is a mean and needn't be a level. Weight in a distant band can pull a mark far out, and the centre too.", "The shares of the highest filled and the lowest empty state are means over any states that are degenerate with them. Those within 0.3 eV can differ, since a flatter band nearby can outweigh that state.", "The rest of the states lies in shells that aren't named, such as most elements' outer s, or in no orbital, as between the atoms. Most metals' empty p shells aren't projected on, so their neighbours' counts and shares take in part of that weight.", "These states are calculated without spin–orbit coupling, which would split Se 4p.", "The remaining notes are on the crystal's structure and ground state.", "r²SCAN puts Cu's and Ag's filled d levels too high, so such a compound's gap is typically 0.6 to 1.1 eV too narrow, and can close."], "structure": {"cell": {"a": 7.67, "b": 3.716, "c": 9.302, "beta": 108.53}, "sites": [["Na", "2e", 0.2451, 0.25, 0.2802], ["Cu", "2e", 0.081, 0.25, 0.5977], ["Ti", "2e", 0.6917, 0.25, 0.1712], ["Se", "2e", 0.0887, 0.25, 0.8543], ["Se", "2e", 0.559, 0.25, 0.8673], ["Se", "2e", 0.7405, 0.25, 0.4508]], "relaxed_in": "r²SCAN", "starting_structure": "a calculated one from the Alexandria database"}, "values": {"filled_shells": {"Cu 3d": {"electrons_per_atom": 9.7, "centre_eV": -2.76, "lower_mark_eV": -4.2, "upper_mark_eV": -1.3}, "Ti 3d": {"electrons_per_atom": 2.7, "centre_eV": -2.92, "lower_mark_eV": null, "upper_mark_eV": -1.1}, "Se 4p": {"electrons_per_atom": 4.8, "centre_eV": -3.2, "lower_mark_eV": -5.1, "upper_mark_eV": -1.1}}, "shares_within_0.3_eV_of_the_valence_band_top_percent": {"Se 4p": 50, "Cu 3d": 26, "Ti 3d": 22, "the rest": 2}, "shares_within_0.3_eV_of_the_conduction_band_bottom_percent": {"Ti 3d": 83, "Se 4p": 10, "Cu 3d": 1, "the rest": 6}, "shares_of_the_highest_filled_state_percent": {"Se 4p": 49, "Ti 3d": 28, "Cu 3d": 23, "the rest": 1}, "shares_of_the_lowest_empty_state_percent": {"Ti 3d": 86, "Se 4p": 6, "Cu 3d": 1, "the rest": 7}}, "ground_state": {"method": "r²SCAN", "program": "our DFT code", "energy_above_hull_meV_per_atom": 0, "magnetic_order": "none"}, "notes_on_the_results": {"notes": ["Part of Ti 3d lies far down, among the s bands, which pull its lower mark down to −6.9 eV, so that isn't given as a value."]}, "run_times": {"this_property": ["Our DFT code, r²SCAN single point with density of states (12 atoms, 128 k-points, 840-point k-mesh for the density of states): 39 s on 16 vCPUs (Intel Xeon)."]}}